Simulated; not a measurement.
{"formula": "SrRhGa4", "space_group": "Cmcm", "property": "optical response and colour of a metal", "method": {"name": "r²SCAN", "program": "dft", "known_error": "In our tests on 21 metals, its reflectance near 633 nm missed the measured one by 4 percentage points in the median, but by 19 to 28 in copper, TiN and AuAl₂, and in an earlier test by 38 in VN."}, "notes": ["The spectrum is that of independent particles, without local fields or spin–orbit coupling. The free electrons' damping isn't calculated, but taken as 0.1 eV. The transitions between bands are smeared by 0.1 eV, and their lifetimes, which would smooth peaks and dips, are left out.", "A reflectance is a flat surface's at normal incidence, and the colour is that of its mirror reflection in daylight. They and ε are means over polarisations. The film is free-standing and has that mean ε, and the sunlight is AM1.5G. The sphere is far smaller than the wavelength, and a value for a range is a mean over photon energy.", "The lowest plasmon is taken as the first energy at which ε₁ rises through zero with an ε₂ under 2, or under 5 if that zero is sharp. The strongest peak of energy loss can lie far higher. Over 8 eV ε₁ often grazes zero, so the plasmon can be many eV wide, and another zero could have counted. Its energy hasn't been tested against measurement."], "values": {"unscreened_plasma_energy_of_free_electrons_eV": 4.65, "least_unscreened_plasma_energy_over_polarisations_eV": 3.9, "polarisation_of_plasmon_and_onset": "along a", "lowest_plasmon_eV": 13.45, "interband_onset_eV": null, "reflectance_percent": {"450 nm": 61, "550 nm": 66, "633 nm": 69, "650 nm": 69}, "permittivity_at_633_nm": {"ε1": -13, "ε2": 20}, "interband_ε2": {"0.5 eV": 109, "0.75 eV": 73, "1 eV": 43, "1.25 eV": 36, "1.5 eV": 28, "2 eV": 19, "3 eV": 10, "5 eV": 5.3}, "plasmonic_quality_−ε1/ε2_at_633_nm": 0.61, "colour_CIELAB": {"L*": 85, "a*": 1, "b*": 4, "C*": 5}, "sunlight_absorbed_by_an_opaque_piece_percent": 30, "daylight_through_a_10_nm_film_percent": 24, "width_of_hyperbolic_range_eV": 0.0, "absorption_of_a_small_sphere_in_water_um2_per_um3": {"400 to 700 nm": 17, "700 to 1350 nm": 3.7}, "mean_interband_ε2_from_800_to_2500_nm": 53}, "structure": {"cell": {"a": 4.265, "b": 16.224, "c": 6.709}, "sites": [["Sr", "4c", 0, 0.381, 0.25], ["Rh", "4c", 0, 0.7219, 0.25], ["Ga", "4a", 0, 0, 0], ["Ga", "4c", 0, 0.5714, 0.25], ["Ga", "8f", 0, 0.187, 0.0541]], "relaxed_in": "r²SCAN", "starting_structure": "a calculated one from the Alexandria database"}, "ground_state": {"method": "r²SCAN", "program": "dft", "energy_above_hull_meV_per_atom": 90, "magnetic_order": "none"}, "notes_on_the_results": {"notes": ["The free electrons' plasma energy is 4.65 eV (5.7 along a, 3.9 along b and 4.1 along c). The plasmon is given for light polarised along a, where the crystal conducts best. With the transitions between bands, the lowest plasmon lies at 13.45 eV, where that polarisation's ε₁ rises through zero and ε₂, with the free electrons' part, is 0.53.", "For light polarised along a, the ε₂ of the transitions between bands is already over 1 at 0.3 eV, the lowest energy that is looked at, so no onset is given. A clear window, in which it stays under 1 just above the plasmon, is looked for only where the plasmon lies under 5 eV.", "At 633 nm, by axis, ε is −16 + 14i along a, −6.9 + 25i along b and −15 + 22i along c. Depending on the polarisation, it reflects 74% along a, 63% along b and 70% along c, a contrast of 12 points by the unrounded values.", "The absorption of a small sphere of it in water has no strong, clear peak between 0.5 and 5 eV, but rises to 94 μm² per μm³ by 5 eV. The sphere's plasmon needs ε₁ near −3.5 and a small ε₂.", "The remaining notes are on the crystal's structure and ground state.", "Another structure of this formula, one from Alexandria in space group Pmma, lies 48 meV per atom below the crystal."]}, "run_times": {"this_property": ["r²SCAN single point with independent-particle optics (12 atoms, 320 k-points, 80-point k-mesh for the optics, 170 bands, k·p interpolation between the k-points): 3.7 min on 4 vCPUs (Intel Xeon)."]}}